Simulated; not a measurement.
{"formula": "Na2HgIn2Cl6", "space_group": "C2/m", "property": "Bader charges", "method": {"name": "r²SCAN+rVV10, with Bader's analysis of the density", "program": "our DFT code", "known_error": "In our tests on over 100 crystals, our DFT code's and VASP's mean charges of an element differed by 0.01 e in the median, and by about 0.3 e at most, in perchlorates, where our DFT code's match a calculation with all the electrons."}, "notes": ["A Bader charge is not an oxidation state: in a salt it's usually smaller, and in an alloy it also counts how the atoms share the space.", "Our own script averages the atoms' charges, and gives any maximum of the density on a bond between two like atoms of a non-metal or metalloid to those atoms.", "The values leave out spin–orbit coupling.", "The remaining notes are on the crystal's structure and ground state.", "The gap of a halide in r²SCAN+rVV10 is typically 25 to 35% too narrow, by our tests."], "values": {"mean_charges_e": {"Na": 0.89, "Hg": 0.03, "In": 1.18, "Cl": -0.69}, "mean_basin_volumes_Å3": {"Na": 9.5, "Hg": 42.5, "In": 22.1, "Cl": 33.9}}, "structure": {"cell": {"a": 7.146, "b": 10.637, "c": 8.459, "beta": 95.14}, "sites": [["Na", "4g", 0, 0.2841, 0], ["Hg", "2c", 0, 0, 0.5], ["In", "4i", 0.4395, 0, 0.3416], ["Cl", "4i", 0.3192, 0, 0.8472], ["Cl", "8j", 0.2372, 0.3174, 0.7664]], "relaxed_in": "r²SCAN+rVV10", "starting_structure": "a calculated one from the Alexandria database"}, "ground_state": {"method": "r²SCAN+rVV10", "program": "our DFT code", "energy_above_hull_meV_per_atom": 84, "magnetic_order": "none"}, "notes_on_the_results": {"notes": ["The basins leave out 3% of the cell, where the density is under 0.001 electrons per bohr³.", "The remaining notes are on the crystal's structure and ground state.", "The crystal's relaxation began in space group P-1 with 11 atoms in the primitive cell, and ended within 0.03 Å of the higher symmetry of space group C2/m."]}, "run_times": {"this_property": ["Our DFT code, r²SCAN+rVV10 single point with Bader charges (11 atoms, 144 k-points): 12 s on 16 vCPUs (Intel Xeon)."]}}